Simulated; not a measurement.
{"formula": "KCd2SbBr8", "space_group": "P2/m", "property": "Bader charges", "method": {"name": "r²SCAN+rVV10, with Bader's analysis of the density", "program": "our DFT code", "known_error": "In our tests on over 100 crystals, our DFT code's and VASP's mean charges of an element differed by 0.01 e in the median, and by about 0.3 e at most, in perchlorates, where our DFT code's match a calculation with all the electrons."}, "notes": ["Sites are numbered by element in the order of the structure's list, and are given only where an element's atoms differ by 0.05 e or more.", "A Bader charge is not an oxidation state: in a salt it's usually smaller, and in an alloy it also counts how the atoms share the space.", "Our own script averages the atoms' charges, and gives any maximum of the density on a bond between two like atoms of a non-metal or metalloid to those atoms.", "The values leave out spin–orbit coupling.", "The remaining notes are on the crystal's structure and ground state.", "The gap of a halide in r²SCAN+rVV10 is typically 25 to 35% too narrow, by our tests."], "caution": "The crystal's structure or ground state is in some doubt; see the notes after the results.", "values": {"mean_charges_e": {"K": 0.82, "Cd": 1.1, "Sb": 1.44, "Br": -0.56}, "charges_of_unlike_sites_e": {"Br1": -0.59, "Br2": -0.53, "Br3": -0.56}, "mean_basin_volumes_Å3": {"K": 19.6, "Cd": 17.7, "Sb": 20.9, "Br": 37.3}}, "structure": {"cell": {"a": 6.473, "b": 8.49, "c": 6.865, "beta": 90.48}, "sites": [["K", "1a", 0, 0, 0], ["Cd", "2l", 0.5, 0.2443, 0.5], ["Sb", "1b", 0, 0.5, 0], ["Br", "2m", 0.2641, 0, 0.6297], ["Br", "2n", 0.2538, 0.5, 0.6546], ["Br", "4o", 0.2635, 0.2746, 0.1632]], "relaxed_in": "r²SCAN+rVV10", "starting_structure": "a calculated one from the Alexandria database"}, "ground_state": {"method": "r²SCAN+rVV10", "program": "our DFT code", "energy_above_hull_meV_per_atom": 86, "magnetic_order": "none"}, "notes_on_the_results": {"notes": ["The remaining notes are on the crystal's structure and ground state.", "The crystal's relaxation moved far from the starting structure.", "The crystal's relaxation began in space group P-1 with 12 atoms in the primitive cell, and ended within 0.03 Å of the higher symmetry of space group P2/m."]}, "run_times": {"this_property": ["Our DFT code, r²SCAN+rVV10 single point with Bader charges (12 atoms, 96 k-points): 14 s on 16 vCPUs (Intel Xeon)."]}}